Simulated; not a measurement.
{"formula": "CaMg2Bi2", "space_group": "P-3m1", "property": "point defect", "of": {"defect": "Li on Mg's site"}, "method": {"name": "HSE06 supercell at one k-point, with the atoms held where r²SCAN+rVV10 left them after a search in PBEsol, and corrected for its size", "program": "VASP 6.6.1, with our DFT code for the band gap and the permittivities, and pydefect 0.10.1 for the correction", "known_error": "Only two deep acceptors' levels were checked, which were 0.06 and 0.13 eV deeper than measured."}, "notes": ["Charges from +1 to −1 were calculated, in a supercell of 50 atoms whose images lie 11.2 Å apart. There, at one mean-value k-point, away from Γ, VASP relaxed six defect structures with PBEsol, and then, with r²SCAN+rVV10, the best at each charge that the defect held. A relaxation stops, often at its first step in the second functional, once it is predicted to gain under 4 meV more in the first or 8 meV in the second, and that gain is counted. One that runs out of steps may have up to 50 meV left. The size correction (after Kumagai and Oba) uses a static permittivity of 16.1 to 18.0 by axis.", "Only the nearest neighbours are listed, so longer bonds may be left out.", "A shallow level's depth isn't the hybrid's own, since the model takes its mass and permittivity from the study in r²SCAN.", "The remaining notes are on the crystal's structure and ground state.", "The ground state's two gaps alone don't show whether spin–orbit coupling has inverted the bands.", "Without spin–orbit coupling, the gap in r²SCAN+rVV10 of a compound of Pb, Bi or Po can be far wider than the real one, as it is in PbTe and Bi₂Te₃.", "With spin–orbit coupling a gap in r²SCAN+rVV10 is usually too narrow, unless the bands are inverted, so it needn't be nearer the real one than the gap without."], "caution": "Some of these results are doubtful; see the notes after them.", "values": {"host_band_gap_eV": 1.12, "stable_charges": [0, -1], "transition_levels": [{"charges": "0/-1", "above_valence_band_eV": 0.01, "below_conduction_band_eV": 1.1, "kind": "shallow acceptor"}]}, "structure": {"cell": {"a": 4.735, "c": 7.652}, "sites": [["Ca", "1a", 0, 0, 0], ["Mg", "2d", "1/3", "2/3", 0.3715], ["Bi", "2d", "1/3", "2/3", 0.7591]], "relaxed_in": "r²SCAN+rVV10", "starting_structure": "a measured one from the Crystallography Open Database"}, "ground_state": {"method": "r²SCAN+rVV10", "program": "our DFT code", "energy_above_hull_meV_per_atom": 0, "magnetic_order": "none"}, "notes_on_the_results": {"notes": ["VASP then ran HSE06 on two of the defect's structures and on the perfect cell, with the atoms held. Those are the states that were stable in r²SCAN or might become so, and the hybrid hasn't tested any other charge. The valence-band top is the perfect cell's highest level, moved by r²SCAN's step from its k-point to the true top, and the gap of 1.1 eV is HSE06's by our DFT code. These values leave out spin–orbit coupling, which narrows the ground state's gap by 0.58 eV.", "As the Fermi level rises through the gap, the defect's charge goes from 0 to −1. (0/−1) is shallow: no deeper state of its hole was found, and a hydrogen-like model with a calculated band mass of 0.29 free-electron masses binds it by roughly 0.014 eV. No positive state was found to be stable in the gap.", "Counting from the valence-band top, the study from r²SCAN+rVV10's energies, in the same gap, has (0/−1) shallow, about 0.014 eV from the valence-band top by a hydrogen-like model.", "At a charge of −1, it has 4 Bi at 2.88 to 3.00 Å and 3 Mg at 3.28 to 3.31 Å, where Mg had 4 Bi at 2.91 to 2.97 Å and 3 Mg at 3.37 Å.", "In HSE06 some of the charge is in a band at a charge of 0, so that state is left out.", "These further numbers aren't settled. A state at a charge of 0 isn't counted, since some of the charge is in a band. If it is counted, then by HSE06's own states, at 0 and −1, (0/−1) lies 0.02 eV inside the valence band. The energy of so spread a hole depends on the cell. At its one k-point, the perfect crystal's highest filled level lies 0.26 eV below the valence-band top, and the hole gains up to 0.09 eV by exchange with itself."]}, "run_times": {"this_property": ["Our DFT code, r²SCAN single point, 2 runs (5 atoms): 6 s (75 k-points) and 9 s (288 k-points) on 4 vCPUs (Intel Xeon).", "Our DFT code, r²SCAN single point with band energies, 3 runs (5 atoms): from 6 s (75 k-points, bands at 25 k-points) to 10 s (75 k-points, bands at 68 k-points) on 4 vCPUs, summing to 22 s.", "Our DFT code, HSE06 single point (5 atoms, 144 k-points): 21 s on 16 vCPUs (AMD EPYC).", "Our DFT code, r²SCAN DFPT Γ-point phonons, permittivity and Born charges with their ground state (5 atoms, 196 k-points, further k-points of its own for the field's response): 39 s on 16 vCPUs (AMD EPYC).", "pydefect, finite-size charge corrections, 6 runs: 2 to 3 s each on 4 vCPUs (Intel Xeon), summing to 17 s.", "Its runs, timed or not, include those on the perfect crystal, and the semilocal search for the defect's structures."]}}